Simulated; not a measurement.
{"formula": "NiPd2Sb6", "space_group": "P-31m", "property": "electric field gradients and quadrupole couplings", "method": {"name": "r²SCAN", "program": "our DFT code", "known_error": "In our tests on 74 crystals, 83 quadrupole couplings of various elements lay typically 10% from the measured ones, and within 25% four times in five, though small ones can be far off."}, "notes": ["The gradients are for atoms at rest. Vzz is the tensor's principal value of largest size. A coupling is the size of eQVzz/h, for the isotope's tabulated quadrupole moment Q (Stone, IAEA, INDC(NDS)-0833, 2021).", "Spin–orbit coupling is left out, which can move the gradients at and beside Sb. In our tests it moved some heavy elements' by next to nothing, and Bi's in Bi₂Se₃ by over half.", "The gradient at Pd is what is left of large parts that cancel. In our repeats of gradients over 0.3 × 10²¹ V/m² that passed our other checks, our DFT code's and VASP's sizes differed by over a quarter at 3 of 36 sites of Pd and 12 of 55 of Pt.", "The gradient at Ni is less sure than the known error says. In our repeats of gradients over 0.3 × 10²¹ V/m² that passed our other checks, our DFT code's and VASP's sizes differed by over a quarter at 17 of 48 sites of Ni and 12 of 44 of Ir, against 4% of all others."], "caution": "Some of these results are doubtful; see the notes after them.", "values": {"sites": {"Ni": {"Vzz_1e21_V_per_m2": -3.85, "asymmetry": 0.0, "isotope": "61Ni", "quadrupole_coupling_size_MHz": 15.1, "highest_NQR_line_MHz": 7.54}, "Pd": {"Vzz_1e21_V_per_m2": -1.12, "asymmetry": 0.0, "isotope": "105Pd", "quadrupole_coupling_size_MHz": 17.9, "highest_NQR_line_MHz": 5.36}, "Sb": {"Vzz_1e21_V_per_m2": 6.86, "asymmetry": 0.57, "Vzz_axis": "at 86° to its shortest bond (to Ni)", "isotope": "121Sb", "quadrupole_coupling_size_MHz": 90.1, "highest_NQR_line_MHz": 25.6}}}, "structure": {"cell": {"a": 6.684, "c": 5.39}, "sites": [["Ni", "1a", 0, 0, 0], ["Pd", "2d", "1/3", "2/3", 0.5], ["Sb", "6k", 0.3517, 0, 0.2079]], "relaxed_in": "r²SCAN", "starting_structure": "a calculated one from the Alexandria database"}, "ground_state": {"method": "r²SCAN", "program": "our DFT code", "energy_above_hull_meV_per_atom": 73, "magnetic_order": "none"}, "notes_on_the_results": {"notes": ["By Löwdin's projections, Sb's p orbital along the axis of Vzz holds 1.04 electrons, and the two across it 1.12 each on average. These counts move charge from anions to cations, so they compare only between sites with like neighbours, and to about 0.03 electron. In our tests an imbalance of under 0.2 electron followed the gradient poorly.", "At Ni and Pd, a coarser mesh of k-points may change the gradient by up to a quarter, or by 0.04 × 10²¹ V/m² where it is small."]}, "run_times": {"this_property": ["Our DFT code, r²SCAN single point with electric field gradients, 2 runs (9 atoms): 11 s (1,200 k-points) and 24 s (2,160 k-points) on 16 vCPUs (Intel Xeon).", "Our DFT code, r²SCAN single point (9 atoms, 576 k-points): 17 s on 4 vCPUs (AMD EPYC).", "Together these used 10 vCPU-minutes."]}}